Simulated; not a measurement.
{"formula": "LiSiON", "space_group": "Pca2_1", "property": "large polarons", "method": {"name": "r²SCAN, by Fröhlich's model and Feynman's solution of it, from the band masses, the Born charges and the vibrations at Γ", "program": "dft", "known_error": "In our tests on six simple semiconductors and halides, the electrons' coupling lay within 20% of the value that follows from measurements in five (listed by Devreese, arXiv:cond-mat/0004497) and was half of it in CuCl (whose measured phonon we took from memory), and holes, edges of d or f bands and compounds of Pb, Bi or Po weren't tested."}, "notes": ["Masses are in electron masses, at the polar phonons' energy from each band edge, and α is the Fröhlich coupling. The model leaves out short-range forces, which can trap a carrier whatever its α.", "Here k is in the reciprocal vectors of the cell that is given.", "The remaining notes are on the crystal's structure and ground state.", "The gap in r²SCAN is typically 20 to 30% too narrow, by our tests."], "values": {"electron_frohlich_coupling": 1.49, "electron_polaron_binding_meV": 149, "electron_polaron_mass_m_e": 0.69, "hole_frohlich_coupling": 3.57, "hole_polaron_binding_meV": 368, "hole_polaron_mass_m_e": 7.6, "mean_longitudinal_polar_phonon_meV": 98}, "structure": {"cell": {"a": 5.186, "b": 6.348, "c": 4.747}, "sites": [["Li", "4a", 0.0979, 0.1132, 0], ["Si", "4a", 0.0809, 0.6207, 0.0132], ["O", "4a", 0.0397, 0.1555, 0.5942], ["N", "4a", 0.1088, 0.5855, 0.6493]], "relaxed_in": "r²SCAN", "starting_structure": "a calculated one from the Materials Project"}, "ground_state": {"method": "r²SCAN", "program": "dft", "energy_above_hull_meV_per_atom": 0, "magnetic_order": "none"}, "notes_on_the_results": {"notes": ["ε∞ is 3.18 and ε₀ is 7.13, and 1/ε∞ − 1/ε₀, as a mean over directions, is 0.173. The longitudinal polar modes that screen most lie between 56 and 136 meV.", "Electrons, at Γ: the conductivity mass is 0.53, and α uses ⟨√m⟩² = 0.51. Summed over the polar modes, α is 1.49, and with a mean phonon of 98 meV the length √(ħ/2mω) is 8.7 Å. The polaron is bound by 149 meV, and its mass is 0.69.", "Holes, at a point near k = (0, 0.5, 0.48): the conductivity mass is 3.3, and α uses ⟨√m⟩² = 2.9, over 2 bands. Summed over the polar modes, α is 3.57, and with a mean phonon of 98 meV the length √(ħ/2mω) is 3.6 Å. The polaron is bound by 368 meV, and its mass is 7.6. The bands' mixing, which is left out, would make the polaron heavier. By direction and band, the masses run from about 1.1 to 5.6 or more, so one mass stands for them only roughly. So heavy a carrier, with so short a length, may really be a small polaron, which this model doesn't describe. The band is no ellipsoid, and by a rough estimate its warping could change the polaron's mass by a tenth to a fifth. Another valley at Γ, 0.12 eV further from the gap, is left out.", "Each band within 0.12 eV of an edge is calculated out to 0.4 Å⁻¹ from it, and interpolated smoothly between the calculated directions. The conductivity mass is from the carriers' mean squared speed in those bands, by Boltzmann's weights. Their kT is set to two fifths of the phonons' energy, so that a parabolic band's current would be carried at that energy.", "For the coupling and the range of masses, a band is taken as a parabola in each direction, which understates α and the polaron's mass where it flattens further out. Where it doesn't reach the phonons' energy, the parabola is fitted where it comes nearest to that, and is rough. In the coupling, a split-off band counts by its Boltzmann factor at 300 K, or is left out if it's over 0.04 eV away and flat in some direction. A polaron's mass is the conductivity mass times the factor that Feynman's whole solution gives for the ellipsoid that best fits its band."]}, "run_times": {"this_property": ["r²SCAN DFPT Γ-point phonons, permittivity and Born charges with their ground state (16 atoms, 72 k-points, further k-points of its own for the field's response): 22 s on 16 vCPUs (AMD EPYC).", "r²SCAN single point with band energies, 4 runs (16 atoms, 72 k-points): from 7 s (bands at 1 k-point) to 17 s (bands at 56 k-points) on 4 vCPUs (AMD EPYC), summing to 39 s.", "r²SCAN single point with band energies (16 atoms, 72 k-points, bands at 106 k-points): 7 s on 16 vCPUs (AMD EPYC).", "Together these used 10 vCPU-minutes."]}}